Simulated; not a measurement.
{"formula": "Cs2LiScI6", "space_group": "P-3m1", "property": "phonon spectrum", "method": {"name": "harmonic phonons by finite displacements in r²SCAN+rVV10", "program": "The DFT code for the forces and phonopy 4.13 for the interpolation, with our own scripts for the force constants and sums", "known_error": "In our tests of r²SCAN on insulators without moments, the highest optical frequency at Γ, without any longitudinal shift, was typically 1.3% from the measured one (91 crystals) and the entropy at 298 K 1.2% (62), with nine in ten within about 6 and 4%, but one soft polar mode was 30% too low."}, "notes": ["The force constants are from frozen waves at 4 distinct wavevectors, on a superlattice that is at least 13 Å across.", "The LO–TO splitting is from Born charges and ε∞ found by perturbation theory with r²SCAN.", "The optical frequencies at Γ are without the shift of the longitudinal modes.", "The sums over the modes are given whether or not the crystal survives to each temperature, and leave out anharmonicity and thermal expansion.", "An instability between the calculated wavevectors could be missed, as could a weak one to a uniform strain.", "The Debye temperature is that of a Debye spectrum with the same mean frequency, and can lie far from the usual one, which rests on the sound waves.", "The dispersion's lines are in the reciprocal axes of the conventional cell, and run from Γ up to the wave that doubles the primitive cell. A point with * is interpolated, which is least sure for the lowest branches, and can make a real mode imaginary. At ζ = 0 the longitudinal modes have their shift for that direction.", "The values leave out spin–orbit coupling.", "The remaining notes are on the crystal's structure and ground state.", "The gap of a halide in r²SCAN+rVV10 is typically 25 to 35% too narrow, by our tests."], "caution": "Some of these results are doubtful; see the notes after them.", "structure": {"cell": {"a": 8.154, "c": 6.892}, "sites": [["Cs", "2d", "1/3", "2/3", 0.2553], ["Li", "1a", 0, 0, 0], ["Sc", "1b", 0, 0, 0.5], ["I", "6i", 0.166, 0.834, 0.7437]], "relaxed_in": "r²SCAN+rVV10", "starting_structure": "a calculated one from the Materials Cloud three-dimensional crystals database, as copied in the data set Massive Atomic Diversity"}, "values": {"has_imaginary_modes": null, "highest_frequency_cm-1": 306, "optical_frequencies_at_gamma_cm-1": [22, 35, 36, 36, 38, 46, 46, 46, 46, 49, 64, 64, 72, 72, 78, 78, 88, 94, 94, 96, 128, 160, 160, 182, 234, 234, 302], "highest_longitudinal_frequency_at_gamma_cm-1": 306, "frequencies_at_zone_boundary_cm-1": {"M": [10, 25, 28, 31, 34, 40, 42, 43, 47, 49, 52, 54, 58, 62, 66, 68, 72, 74, 78, 86, 90, 93, 105, 124, 161, 162, 177, 233, 257, 292], "A": [21, 21, 27, 27, 35, 36, 39, 42, 42, 43, 46, 46, 55, 55, 55, 73, 79, 79, 81, 81, 90, 90, 100, 128, 196, 196, 199, 199, 245, 294], "L": [30, 32, 32, 34, 36, 40, 43, 44, 45, 47, 50, 51, 53, 58, 63, 69, 73, 78, 78, 81, 91, 93, 99, 123, 195, 197, 201, 208, 224, 278]}, "dispersion_cm-1": {"(ζ, 0, 0)": {"ζ = 0": [0, 0, 0, 22, 35, 36, 36, 38, 46, 46, 46, 49, 58, 64, 64, 72, 72, 78, 78, 88, 94, 94, 96, 128, 160, 161, 182, 234, 261, 302], "ζ = 1/4*": [6, 16, 27, 29, 34, 35, 38, 40, 46, 46, 49, 54, 58, 63, 64, 71, 72, 76, 79, 87, 91, 93, 101, 126, 160, 162, 180, 234, 259, 297], "ζ = 1/2": [10, 25, 28, 31, 34, 40, 42, 43, 47, 49, 52, 54, 58, 62, 66, 68, 72, 74, 78, 86, 90, 93, 105, 124, 161, 162, 177, 233, 257, 292]}, "(ζ, ζ, 0)": {"ζ = 0": [0, 0, 0, 22, 35, 36, 36, 38, 46, 46, 46, 49, 58, 64, 64, 72, 72, 78, 78, 88, 94, 94, 96, 128, 160, 161, 182, 234, 261, 302], "ζ = 1/3*": [10, 30, 32, 32, 37, 37, 44, 47, 47, 50, 50, 50, 59, 64, 64, 70, 70, 76, 76, 86, 88, 100, 100, 123, 161, 161, 176, 245, 245, 290], "ζ = 1/2": [10, 25, 28, 31, 34, 40, 42, 43, 47, 49, 52, 54, 58, 62, 66, 68, 72, 74, 78, 86, 90, 93, 105, 124, 161, 162, 177, 233, 257, 292]}, "(0, 0, ζ)": {"ζ = 0": [0, 0, 0, 22, 35, 36, 36, 45, 46, 46, 46, 46, 49, 64, 64, 72, 72, 78, 78, 88, 94, 94, 97, 128, 160, 160, 234, 234, 234, 306], "ζ = 1/4*": [11, 11, 28, 28, 34, 34, 36, 43, 43, 46, 47, 47, 47, 58, 58, 77, 77, 80, 80, 82, 91, 91, 99, 128, 172, 172, 224, 224, 239, 301], "ζ = 1/2": [21, 21, 27, 27, 35, 36, 39, 42, 42, 43, 46, 46, 55, 55, 55, 73, 79, 79, 81, 81, 90, 90, 100, 128, 196, 196, 199, 199, 245, 294]}}, "density_of_states": {"bin_width_cm-1": 20, "percent_of_modes": [2, 19, 26, 17, 12, 1, 3, 0, 5, 3, 3, 4, 2, 0, 3, 0]}, "mean_frequency_cm-1": 91, "mean_frequency_by_element_cm-1": {"Cs": 40, "Li": 219, "Sc": 190, "I": 70}, "debye_temperature_of_the_mean_frequency_K": 174, "widest_gap_cm-1": 32, "branch_groups": [{"branches": 23, "range_cm-1": [0, 105], "kinetic_energy_percent": {"I": 72, "Cs": 26}}, {"branches": 1, "range_cm-1": [122, 128], "kinetic_energy_percent": {"I": 100}}, {"branches": 5, "range_cm-1": [160, 261], "kinetic_energy_percent": {"Sc": 49, "Li": 41}}, {"branches": 1, "range_cm-1": [276, 306], "kinetic_energy_percent": {"Li": 87, "Sc": 12}}], "zero_point_energy_meV_per_atom": 16.9, "vibrational_free_energy_meV_per_atom": {"50 K": 14, "100 K": 3, "200 K": -34, "298 K": -82, "600 K": -275, "1000 K": -591}, "vibrational_entropy_J_per_K_mol_atoms": {"50 K": 13.9, "100 K": 26.9, "200 K": 42.5, "298 K": 52.1, "600 K": 69.3, "1000 K": 82.0}, "isochoric_heat_capacity_J_per_K_mol_atoms": {"50 K": 16.0, "100 K": 21.0, "200 K": 23.7, "298 K": 24.3, "600 K": 24.8, "1000 K": 24.9}, "isochoric_specific_heat_at_298_K_J_per_g_K": 0.226, "mean_on_site_force_constant_N_per_m": {"Cs": 14, "Li": 21, "Sc": 106, "I": 46}, "rms_displacement_along_one_axis_at_298_K_Å": null, "rms_displacement_along_one_axis_at_0_K_Å": null, "rms_displacement_by_axis_at_298_K_Å": null}, "ground_state": {"method": "r²SCAN+rVV10", "program": "dft", "energy_above_hull_meV_per_atom": 0, "magnetic_order": "none"}, "notes_on_the_results": {"notes": ["The zone's boundary is listed only where a wave doubles the cell. The softest mode there has 90% of its kinetic energy on I, and moves the atoms mostly along c.", "A mode at Γ or on the zone's boundary is too soft, beside the calculation's noise, to be sure of its frequency or that it's real, so the displacements are unsettled and may be far off, and the sums at 50 to 200 K are less sure than the rest."]}, "run_times": {"this_property": ["r²SCAN+rVV10 single point (10 atoms, 72 k-points): 18 s on 4 vCPUs (AMD EPYC).", "r²SCAN+rVV10 single point, 34 runs: from 12 s (10 atoms, 72 k-points) to 37 s (20 atoms, 36 k-points) on 16 vCPUs (AMD EPYC), summing to 13 min.", "r²SCAN DFPT permittivity and Born charges with their ground state (10 atoms, 48 k-points, further k-points of its own for the field's response): 26 s on 16 vCPUs (AMD EPYC).", "phonopy, phonon spectrum and thermal properties from given force constants (10 atoms): 2 s on 4 vCPUs (AMD EPYC).", "phonopy, phonon density of states from given force constants (10 atoms): 2 s on 4 vCPUs (AMD EPYC).", "phonopy, phonon dispersion from given force constants (10 atoms): 2 s on 4 vCPUs (AMD EPYC).", "Together these used 3.6 vCPU-hours."]}}